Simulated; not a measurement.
{"formula": "Cu2CoO4", "space_group": "Fd-3m", "property": "optical response and colour of a metal", "method": {"name": "r²SCAN+U (U = 3 eV on Cu and 2.3 eV on Co)", "program": "dft", "known_error": "In our tests on 21 metals, its reflectance near 633 nm missed the measured one by 4 percentage points in the median, but by 19 to 28 in copper, TiN and AuAl₂, and in an earlier test by 38 in VN."}, "notes": ["The spectrum is that of independent particles, without local fields or spin–orbit coupling. The free electrons' damping isn't calculated, but taken as 0.1 eV. The transitions between bands are smeared by 0.1 eV, and their lifetimes, which would smooth peaks and dips, are left out.", "A reflectance is a flat surface's at normal incidence, and the colour is that of its mirror reflection in daylight. They and ε are means over polarisations. The film is free-standing and has that mean ε, and the sunlight is AM1.5G. The sphere is far smaller than the wavelength, and a value for a range is a mean over photon energy. The dip is the lowest clear local minimum from 390 to 750 nm, and its place is only rough.", "r²SCAN+U puts the filled d bands of Cu too high, so any transitions from them begin too low, in a true metal by some tenths of an eV. These are the figures of the magnetic order that is given, and can change much with that order. The plasma energy and colour can be far off if the moments are false.", "The remaining notes are on the crystal's structure and ground state.", "r²SCAN+U can choose the wrong magnetic order, or give one to a crystal that really has none."], "caution": "Some of these results are doubtful; see the notes after them.", "structure": {"origin_choice": 2, "cell": {"a": 8.257}, "sites": [["Cu", "16c", 0, 0, 0], ["Co", "8b", 0.375, 0.375, 0.375], ["O", "32e", 0.2402, 0.2402, 0.2402]], "relaxed_in": "r²SCAN+U (U = 3 eV on Cu and 2.3 eV on Co)", "starting_structure": "a calculated one from the Open Quantum Materials Database"}, "values": {"unscreened_plasma_energy_of_free_electrons_eV": null, "lowest_plasmon_eV": null, "interband_onset_eV": 1.0, "reflectance_percent": {"450 nm": 45, "550 nm": 44, "633 nm": 45, "650 nm": 45}, "permittivity_at_633_nm": {"ε1": 8.6, "ε2": 16}, "dip_in_reflectance": {"wavelength_nm": 410, "reflectance_percent": 39}, "interband_ε2": {"0.5 eV": 0.0, "0.75 eV": 0.01, "1 eV": 0.99, "1.25 eV": 3.2, "1.5 eV": 8.9, "2 eV": 16, "3 eV": 8.1, "5 eV": 2.2}, "colour_CIELAB": {"L*": 72, "a*": -1, "b*": 1, "C*": 2}, "sunlight_absorbed_by_an_opaque_piece_percent": 60, "daylight_through_a_10_nm_film_percent": 31, "absorption_of_a_small_sphere_in_water_um2_per_um3": {"400 to 700 nm": 19, "700 to 1350 nm": 2.0}, "mean_interband_ε2_from_800_to_2500_nm": 2.3}, "ground_state": {"method": "r²SCAN+U", "program": "dft", "energy_above_hull_meV_per_atom": 81, "magnetic_order": "ferrimagnetic"}, "notes_on_the_results": {"notes": ["In this method it is a semimetal, whose few free carriers depend on how the Fermi level is smeared. Their plasma energy comes out under 0.1 eV, which is too rough to count as a value, and the plasmon gets none either.", "Up to 8 eV, the mean ε₂ of the transitions between bands has local peaks of 16 at 2.0 eV, 2.9 at 5.2 eV and 2.8 at 6.8 eV. It first reaches 1 at 1.00 eV.", "Between 0.5 and 5 eV, a small sphere of it in water absorbs with its most prominent peak at 3.73 eV, where its cross-section for each volume is 93 μm² per μm³ and ε is −1.7 + 3.3i. The sphere's plasmon needs ε₁ near −3.5 and a small ε₂.", "The remaining notes are on the crystal's structure and ground state.", "The Co ions lie on a symmetry axis and, by a rough count from the net moment, may have their d level partly filled, and no run started from a Jahn–Teller distortion that alternates from ion to ion. So r²SCAN+U could have missed a gap that needs such a distortion, or an order of the orbitals or charges.", "The crystal comes out as a metal with its U, which suits insulators: a U favours moments, and an order of charges or orbitals that would open a gap can be missed."]}, "run_times": {"this_property": ["r²SCAN+U single point with independent-particle optics (14 atoms, 9×9×9 k-mesh, 58 empty bands, k·p interpolation between the k-points, spin-polarised): 8.2 min on 4 vCPUs (Intel Xeon 6975P-C)."]}}